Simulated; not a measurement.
{"formula": "La2GeN", "space_group": "Cmcm", "property": "relaxed structure and formation energy", "method": {"name": "r²SCAN", "program": "dft", "known_error": "On compounds other than oxides and halides in our tests, it missed measured formation enthalpies by 0.06 eV per atom and volumes by 1.6% on average. Its competing phases and elements may have used any of our builds. Put on one zero, their energies agreed within 0.13 meV per atom in nine of ten, but about one magnetic run in fifty ended in another state."}, "notes": ["A learned potential took the relaxation's first steps, and DFT finished it. No distortion of lower symmetry was looked for, except any that an order of spins or orbitals brings, so the crystal may be unstable against one.", "The hull is built from a list of measured and predicted phases of these elements, in the same method. Most of those were relaxed by a learned potential and then loosely by DFT, which in a few left the potential's cell as it was.", "The states at the Fermi level are averaged over about 0.1 eV.", "A label such as La1 counts that element's sites, in the structure's order.", "The formation energy is relative to double hcp La, diamond Ge and N₂ molecules.", "Our list of phases has no other structure of this formula, so none was compared."], "values": {"formation_energy_eV_per_atom": -1.135, "energy_above_hull_meV_per_atom": 101, "cohesive_energy_eV_per_atom": 5.27, "band_gap_eV": 0.0, "states_at_fermi_level_per_eV_per_atom": 0.5, "unenhanced_sommerfeld_coefficient_mJ_per_K2_per_mol_of_atoms": 1.18, "density_g_per_cm3": 6.62, "volume_Å3_per_atom": 22.86, "magnetic_order": "none", "dimensions_of_bonding": 3, "is_polar": false, "nearest_neighbours_Å": {"La–N": 2.35, "Ge–Ge": 2.56}, "neighbours": {"La1": "1 N at 2.45 Å, 6 Ge (4 at 3.07 and 2 at 3.37 Å) and 6 La (4 at 3.81 and 2 at 3.98 Å)", "La2": "5 N (1 at 2.35 and 4 at 2.89 Å), 1 Ge at 3.50 Å and 10 La (4 at 3.71, 4 at 3.81 and 2 at 3.98 Å)", "Ge": "2 Ge at 2.56 Å (102° apart) and 7 La (4 at 3.07, 2 at 3.37 and 1 at 3.50 Å)", "N": "6 La (1 at 2.35, 1 at 2.45 and 4 at 2.89 Å, the nearest two 180° apart) [NLa₆ octahedron, uneven bonds, angles 87 to 93°]"}, "lowest_mixture_of_other_formulas": [{"formula": "LaGe", "space_group": "Cmcm", "share_of_atoms": 0.5, "formation_energy_eV_per_atom": -0.942, "structure_is_from": "the Materials Project"}, {"formula": "LaN", "space_group": "I4mm", "share_of_atoms": 0.5, "formation_energy_eV_per_atom": -1.531, "structure_is_from": "our own calculations"}], "energy_above_that_mixture_meV_per_atom": 101}, "structure": {"cell": {"a": 4.206, "b": 21.875, "c": 3.976}, "sites": [["La", "4c", 0, 0.0835, 0.25], ["La", "4c", 0, 0.3029, 0.25], ["Ge", "4c", 0, 0.4631, 0.25], ["N", "4c", 0, 0.1955, 0.25]], "relaxed_in": "r²SCAN", "before_relaxation": {"source": "a calculated one from the Alexandria database", "space_group": "Cmcm", "cell": {"a": 4.19, "b": 21.931, "c": 3.995}, "sites": [["La", "4c", 0, 0.0838, 0.25], ["La", "4c", 0, 0.3028, 0.25], ["Ge", "4c", 0, 0.4628, 0.25], ["N", "4c", 0, 0.1956, 0.25]]}}, "notes_on_the_results": {"notes": ["Through its 1 N, La1 shares corners with 5 La (La–N–La 91 to 180°). Through its 5 N, La2 shares edges with 8 La, and corners with 9 La (La–N–La 91 to 180°). That count leaves out Ge.", "The LaN in the mixture lies 12 meV per atom below a measured form, which is in space group Fm-3m (COD 1537959).", "No lower state came from starting with parallel or opposed spins."]}, "run_times": {"relaxation_and_ground_state": ["The learned potential PET-MAD, first guess at the structure, which DFT may not use (8 atoms): 14 s on 4 vCPUs (AMD EPYC).", "r²SCAN single point, 10 runs (8 atoms): from 12 s (196 k-points, light settings) to 52 s (243 k-points, spin-polarised, light settings) on 4 vCPUs (Intel Xeon), summing to 5.2 min.", "r²SCAN single point, 2 runs (16 atoms, 98 k-points, spin-polarised, light settings): 9 to 24 s each on 16 vCPUs.", "r²SCAN relaxation (8 atoms, 200 k-points, 7 steps): 14 s on 16 vCPUs (Intel Xeon).", "r²SCAN single point with band energies (8 atoms, 240 k-points, bands at 212 k-points): 21 s on 16 vCPUs (Intel Xeon).", "Together these used 40 vCPU-minutes."]}}